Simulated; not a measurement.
{"formula": "TiB2", "space_group": "P6/mmm", "property": "a structure, formation energy and energy above competing phases from up to four learned potentials", "method": {"name": "a look by learned potentials, starting from the crystal as relaxed in r²SCAN", "program": "UPET 0.3.1; MACE 0.3.16; ASE 3.30", "run_in": "the learned potential PET-MAD", "as_run": ["Learned potentials relaxed the crystal again, with its symmetry kept, so the structure and all values here come from their relaxations and not from DFT's. They give no moments and no gap. This is PET-MAD's structure."], "in_general": "Up to four learned potentials, and not DFT, relax the crystal, its elements and its likeliest competing phases: PET-MAD 1.6 and PET-OMATPES, which learned r²SCAN, and PET-OMat and MACE-MPA-0, which learned PBE. The first that suits it gives the values. None has dispersion or tells magnetic orders apart. For nine in ten dense, nonmagnetic crystals, volume was within 1% of r²SCAN's, and energy above competing phases within 25 meV per atom. ASE relaxes each structure, and our own scripts compare their energies. A gas is taken as a solid, with a fixed correction to r²SCAN's gas in the potentials that learned that functional."}, "notes": ["potential | learned from | space group | volume (Å³ per atom) | formation energy (eV per atom) | height above the lowest mixture (meV per atom)", "Fixed settings of the potentials' relaxations of a crystal and its competing phases, unless a run says otherwise: BFGS moves the atoms and the cell together, in steps of up to 0.15 Å, until the forces are under 0.003 eV/Å or ten energies in a row lie within 0.04 meV per atom. It stops after 300 steps, or fewer in a cell of over 20 atoms, and has then settled only if its energy moved by under 2 meV per atom in the last fifth of those steps."], "structure": {"cell": {"a": 3.025, "c": 3.222}, "sites": [["Ti", "1a", 0, 0, 0], ["B", "2d", "1/3", "2/3", 0.5]], "relaxed_in": "r²SCAN", "starting_structure": "a measured one from the Crystallography Open Database"}, "values": {"volume_in_a_learned_potential_at_its_own_relaxed_structure_in_Å³_per_atom": 8.54, "formation_energy_in_a_learned_potential_at_its_own_relaxed_structures_in_eV_per_atom": -1.118, "energy_above_competing_phases_in_a_learned_potential_at_its_own_relaxed_structures_in_meV_per_atom": -247}, "notes_on_the_results": {"notes": ["Learned potentials relaxed the crystal again, with its symmetry kept, so the structure and all values here come from their relaxations and not from DFT's. They give no moments and no gap. This is PET-MAD's structure.", "Relaxed TiB₂: space group P6/mmm, 3 atoms in the primitive cell, 8.54 Å³ per atom, 4.50 g/cm³", "{\"group\": \"P6/mmm\", \"cell\": {\"a\": 3.03, \"c\": 3.222}, \"sites\": [[\"Ti\", \"1a\", 0, 0, 0], [\"B\", \"2d\", \"1/3\", \"2/3\", 0.5]]}", "Neighbours: Ti has 12 B at 2.38 Å and 8 Ti (6 at 3.03 and 2 at 3.22 Å). B has 3 B at 1.75 Å and 6 Ti at 2.38 Å.", "PET-MAD | r²SCAN | P6/mmm | 8.54 | −1.118 | −247", "PET-OMATPES | r²SCAN | P6/mmm | 8.54 | −1.110 | −253", "PET-OMat | PBE | P6/mmm | 8.57 | −1.041 | −239", "MACE-MPA-0 | PBE | P6/mmm | 8.55 | −1.062 | −233", "Each potential's energies are on its own scale. It relaxed the elements too, and the listed phase that was likeliest to compete: one compound of another formula. In PET-MAD the energy above these competing phases is −247 meV per atom, which is the height above the mixture.", "In each potential, the lowest mixture is 83% Ti₂B₃ (from Alexandria, space group Cmcm) and 17% elemental B (space group R-3m), by atoms.", "Relaxing the crystal took 2 steps in PET-MAD, 4 steps in PET-OMATPES (from PET-MAD's result), 4 steps in PET-OMat and 4 steps in MACE-MPA-0."]}, "run_times": {"this_calculation": ["The learned potentials MACE-MPA-0, PET-MAD, PET-OMat and PET-OMATPES, relaxation in each, 6 runs: from 21 s (3 atoms) to 41 s (2 atoms) on 4 vCPUs, summing to 2.8 min."]}}